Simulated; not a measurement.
{"what": "The least recoil energy that knocks AlF off a surface, as in sputtering and in the ion step of plasma atomic layer etching", "surface": "bare Al(110), then modified (added F: 12 in the cell, or 13.3 per nm²)", "kick": "It's given to the group AlF, led by its Al, along the outward normal. All its atoms get the same velocity, whereas a real collision usually hits one. Of a recoil of the Al alone, only 59% would be the motion of the group as a whole, so its threshold could be quite different.", "series": "Other records change the material, its ending, the modifier, its coverage, the kicked atoms or the angle.", "method": "Born–Oppenheimer molecular dynamics in plane-wave PAW DFT, with r²SCAN in VASP, a cutoff of 400 eV and no dipole correction. It has a shifted 2×2 mesh, Gaussian smearing of 0.2 eV, whose free energy it follows, and the PAW files Al and F.", "search": "The kicked atoms are given one common velocity, and the rest start still, at 0 K. Velocity Verlet moves them on VASP's forces, with no thermostat and a time step that keeps each move under about 0.1 Å. As bonds stretch, the electrons are solved again from spin-polarised starts, and a lower state is taken. A trial near the threshold then goes back to about where that state became the lower. The energy that it still gains is added to the outward motion of the kicked atoms and their ligands. A trial ends once the leading atom has turned back, or has come clear, with whatever it carries, by 2.5 Å more than the covalent radii's sum and at least 4 Å, or by 0.8 Å less once it's over the whole slab and pulled by under 0.2 eV/Å. One that does neither in 1.6 ps or 700 steps, or that nears the slab's next image, counts as not leaving. One that is clear counts as leaving if it has energy to spare. That is its kinetic energy along the normal, less the binding that remains and the numerical drift of the total energy, of which a hot molecule, or one with atoms that weren't kicked, is charged only its rise's share. The binding comes from the slab and the fragment calculated apart, each neutral and as it stands. Kicks are tried until one that takes it off and one that doesn't lie within 6%. That assumes that a stronger kick never does less, which can fail where the atom runs into others or can take them with it. Where that seemed likely, a weaker kick was tried too.", "limits": "This is one site and one direction, and counts only the first flight. What leaves is taken to be neutral, and the electrons stay in their lowest state that was found. Their total spin is free to change, which a real flight may be too quick for, and would then cost more. There are no vibrations, which would spread the threshold, and no spin–orbit coupling, which would lower it for a heavy open-shell atom. It isn't the ion energy at which sputtering begins, since an ion passes on only part of its energy, and that has to be turned outwards.", "check_against_measurements": "Three thresholds in r²SCAN were checked against electron-beam damage. A threshold's largest part is the energy to free an atom, which was checked by 24 elements' cohesive energies, without zero-point or spin–orbit terms. In r²SCAN those are a mean of 0.36 eV (6%) off, and the differences between elements 0.51 eV (25%), of which 94% have the right sign. The three thresholds meet the marks that were set beforehand, but those differences miss theirs, of 20%, so a comparison between elemental solids is rough. Al's own cohesive energy is 3.61 eV, 6.5% over the measured one (Kittel, 2005). Its bonds to other elements weren't checked.", "slab": "Al₆₄F₁₂, over 90 Å². The slab was cut from the bulk crystal, with 8 atomic layers. The lowest 3 are held at the bulk's places. The modified layer is the lowest, in r²SCAN+rVV10 in our DFT code, of those that learned potentials proposed after 15,099 trial structures. A plasma leaves a layer that is less ordered, and often thicker. Its lattice is r²SCAN+rVV10's, from our DFT code. Its free atoms were relaxed in r²SCAN in VASP, to a largest force of 0.03 eV/Å.", "threshold_in_r²SCAN": {"eV": 9.39, "between_eV": [9.358, 9.422], "found": "as the middle of those two kicks, to within 0.3%", "the_Al_leaves_just_above_it_as": "AlF", "ratio_to_the_frozen_removal_energy": 1.21}, "the_kicked_atoms": {"about": "In r²SCAN, before the kick. Bonds are judged by distance, up to 1.25 times the covalent radii's sum, but none is counted between a compound's cations, and only one for an H on a non-metal. Bader's charges scatter by about 0.1 e between like atoms.", "kicked_mass_Da": 46.0, "depth_of_the_Al_under_the_highest_atom_Å": 1.55, "bonds_to_the_rest_Å": {"Al–F": [1.77, 1.78, 1.8, 1.87]}, "bonds_within_the_group_Å": {"Al–F": [1.64]}, "Bader_charges_e": {"the_kicked_Al": 2.54, "the_whole_group": 1.71, "mean_of_the_atoms_that_hold_it": {"F": -0.89}}}, "frozen_removal_energy": {"about": "The energy to take the kicked atoms far away with every atom frozen, theirs and the slab's, as single points on the r²SCAN structure. The slab and the free atoms are each neutral, and each the lowest that a few starting spins led to. The other methods start from r²SCAN's electronic states, and only rVV10 has long-range dispersion. Nothing relaxes, so it's more than a desorption energy.", "eV": {"r²SCAN": 7.74, "r²SCAN+rVV10": 7.93, "PBEsol": 7.2, "RPBE": 6.15}, "the_methods": "agree that it costs energy", "spread_eV": 1.78, "spread_%_of_r²SCAN's": 23.0, "moments_in_r²SCAN_μB": {"free AlF": 0, "the slab that is left": 0.0}}, "tests_of_the_method": {"The frozen removal energy in r²SCAN on a shifted 3×4 mesh": {"eV": 7.82, "difference_eV": 0.08, "difference_%": 1.0}}, "structure": {"about": "In Å, with atoms counted from 0.", "cell": [[11.281, 0.0, 0.0], [0.0, 7.977, 0.0], [0.0, 0.0, 28.1]], "symbols": ["Al", "Al", "Al", "Al", "Al", "Al", "Al", "Al", "Al", "Al", "Al", "Al", "Al", "Al", "Al", "Al", "Al", "Al", "Al", "Al", "Al", "Al", "Al", "Al", "Al", "Al", "Al", "Al", "Al", "Al", "Al", "Al", "Al", "Al", "Al", "Al", "Al", "Al", "Al", "Al", "Al", "Al", "Al", "Al", "Al", "Al", "Al", "Al", "Al", "Al", "Al", "Al", "Al", "Al", "Al", "Al", "Al", "Al", "Al", "Al", "Al", "Al", "Al", "Al", "F", "F", "F", "F", "F", "F", "F", "F", "F", "F", "F", "F"], "positions": [[1.41, 1.994, 2.0], [1.41, 5.983, 2.0], [4.23, 1.994, 2.0], [4.23, 5.983, 2.0], [7.051, 1.994, 2.0], [7.051, 5.983, 2.0], [9.871, 1.994, 2.0], [9.871, 5.983, 2.0], [2.82, 3.988, 3.41], [2.82, 0.0, 3.41], [5.64, 3.988, 3.41], [5.64, 0.0, 3.41], [8.461, 3.988, 3.41], [8.461, 0.0, 3.41], [0.0, 3.988, 3.41], [0.0, 0.0, 3.41], [4.23, 5.983, 4.82], [4.23, 1.994, 4.82], [7.051, 5.983, 4.82], [7.051, 1.994, 4.82], [9.871, 5.983, 4.82], [9.871, 1.994, 4.82], [1.41, 5.983, 4.82], [1.41, 1.994, 4.82], [5.654, 0.001, 6.303], [5.647, 3.981, 6.235], [8.446, 0.011, 6.252], [8.445, 3.987, 6.275], [0.007, 0.01, 6.23], [0.0, 3.989, 6.26], [2.83, 0.006, 6.265], [2.839, 3.983, 6.273], [7.056, 2.004, 7.77], [7.052, 5.967, 7.73], [9.876, 2.011, 7.728], [9.858, 5.989, 7.65], [1.408, 2.005, 7.712], [1.416, 5.993, 7.695], [4.249, 1.985, 7.75], [4.253, 5.992, 7.736], [8.488, 3.885, 9.336], [8.484, 0.047, 9.218], [-0.058, 3.998, 9.196], [-0.007, 0.023, 9.145], [2.864, 4.026, 9.114], [2.792, 0.026, 9.138], [5.646, 3.966, 9.138], [5.696, 0.026, 9.256], [9.852, 6.014, 10.412], [9.991, 1.933, 10.701], [1.428, 5.971, 10.489], [1.457, 2.111, 10.517], [4.239, 6.089, 10.661], [4.233, 1.954, 10.697], [7.035, 5.945, 10.513], [5.589, 4.044, 11.87], [2.664, 0.025, 11.864], [0.812, 3.916, 14.74], [7.039, 1.944, 10.776], [2.873, 4.074, 11.908], [8.509, 1.408, 12.883], [8.792, 4.125, 15.185], [11.62, 1.034, 12.768], [9.822, 6.46, 13.918], [0.615, 2.277, 14.083], [8.708, 4.966, 13.636], [9.995, 6.452, 12.166], [10.419, 3.589, 15.504], [2.198, 4.129, 13.603], [11.274, 5.281, 13.965], [8.545, 7.782, 13.786], [9.439, 5.932, 15.567], [1.593, 4.175, 16.161], [8.478, 2.519, 14.31], [11.011, 7.805, 14.058], [7.59, 4.059, 16.292]], "held_atoms": [0, 1, 2, 3, 4, 5, 6, 7, 8, 9, 10, 11, 12, 13, 14, 15, 16, 17, 18, 19, 20, 21, 22, 23], "kicked_atoms": [57, 72], "direction_of_the_kick": [0, 0, 1], "moves_of_over_0.2_Å_by_the_end_of_the_trial_at_9.422_eV": {"Al 32": [0.26, -0.13, 0.08], "Al 33": [0.2, -0.11, 0.01], "Al 34": [0.23, -0.05, 0.03], "Al 35": [0.28, -0.18, 0.06], "Al 36": [0.2, -0.04, 0.04], "Al 37": [0.16, -0.15, 0.1], "Al 40": [0.29, -0.04, -0.03], "Al 41": [0.22, -0.36, -0.04], "Al 42": [0.26, -0.15, 0.2], "Al 43": [0.18, -0.16, -0.15], "Al 44": [0.15, -0.11, 0.15], "Al 46": [0.27, -0.14, 0.06], "Al 47": [0.19, -0.11, -0.03], "Al 48": [0.22, -0.17, 0.41], "Al 49": [0.24, -0.5, -0.01], "Al 51": [0.2, -0.25, 0.16], "Al 52": [0.19, -0.08, -0.04], "Al 53": [0.21, -0.06, -0.08], "Al 55": [0.36, -0.2, 0.07], "Al 56": [0.46, -0.1, 0.05], "Al 57": [-5.64, 0.04, 5.77], "Al 58": [0.35, -0.16, -0.17], "Al 59": [0.4, -0.08, -0.04], "Al 60": [0.27, 0.18, 0.01], "Al 61": [0.54, 1.47, 1.79], "Al 62": [0.29, -0.93, 0.05], "Al 63": [-0.53, -0.14, 0.39], "F 64": [0.31, -1.06, -0.06], "F 65": [-1.03, 0.88, 0.33], "F 66": [-0.3, -0.76, 0.31], "F 67": [-0.25, 2.35, 2.81], "F 68": [-0.28, 0.16, -0.72], "F 69": [-1.11, -0.16, 1.51], "F 70": [0.33, 0.36, 0.05], "F 71": [-0.45, 1.1, 0.5], "F 72": [-7.11, 0.8, 3.17], "F 73": [0.22, 0.51, -0.56], "F 74": [0.01, -0.9, -0.23], "F 75": [0.62, 0.34, 0.83]}}, "run_times": ["r²SCAN relaxation in VASP (76 atoms): 983 s on 32 vCPUs (AMD EPYC).", "single point in VASP (r²SCAN), 7 runs (74 to 76 atoms): 156 to 1,078 s each on 32 vCPUs (AMD EPYC, Intel Xeon).", "single points of a free atom or molecule in VASP, in several spin states (r²SCAN), 4 runs (2 atoms): 36 to 47 s each on 16 vCPUs (AMD EPYC).", "a leg of a r²SCAN trajectory in VASP, 16 runs (76 atoms): 773 to 9,630 s each on 32 vCPUs (AMD EPYC, Intel Xeon).", "single points in VASP (r²SCAN, r²SCAN+rVV10, PBEsol, RPBE), 2 runs (74 to 76 atoms): 241 to 333 s each on 32 vCPUs (AMD EPYC).", "single points of a free atom or molecule in VASP, in several spin states (r²SCAN, r²SCAN+rVV10, PBEsol, RPBE) (2 atoms): 62 s on 16 vCPUs (AMD EPYC).", "r²SCAN single point in VASP, with Bader's charges by critic2 (76 atoms): 180 s on 32 vCPUs (Intel Xeon)."]}